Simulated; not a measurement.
{"formula": "InTaSe2", "space_group": "P-6m2", "property": "band gap", "method": {"name": "HSE06, without phonons or spin–orbit coupling, but for the values that name the coupling", "program": "dft", "known_error": "In our tests HSE06 closed several narrow gaps, of up to 0.3 eV, and an optical one of 0.75 eV. A zero can also be false where the real crystal has a lower symmetry."}, "notes": ["The calculation keeps the crystal's symmetry, so it could miss a gap that needs orbitals or charges to order, or atoms to pair.", "The remaining notes are on the crystal's structure and ground state.", "A crystal with this formula and space group has been made, but this one began from another, predicted structure, and needn't have the same arrangement of atoms."], "values": {"band_gap_eV": 0.0, "band_gap_with_spin_orbit_eV": 0.0}, "structure": {"cell": {"a": 3.433, "c": 9.054}, "sites": [["In", "1a", 0, 0, 0], ["Ta", "1d", "1/3", "2/3", 0.5], ["Se", "2i", "2/3", "1/3", 0.3152]], "relaxed_in": "r²SCAN", "starting_structure": "a calculated one from the Alexandria database"}, "ground_state": {"method": "r²SCAN", "program": "dft", "energy_above_hull_meV_per_atom": 32, "band_gap_eV": 0.0, "band_gap_with_spin_orbit_eV": 0.0, "magnetic_order": "none"}, "notes_on_the_results": {"notes": ["When HSE06 is made self-consistent with spin–orbit coupling, there is still no gap.", "The remaining notes are on the crystal's structure and ground state.", "The crystal lies 32 meV per atom above another structure of this formula, one from the Materials Project in space group P-6m2 too but with its atoms arranged differently."]}, "run_times": {"this_property": ["HSE06 single point with band energies (4 atoms, 192 k-points, bands at 6 k-points): 26 s on 16 vCPUs (Intel Xeon).", "HSE06 single point (4 atoms, 192 k-points): 22 s on 16 vCPUs (Intel Xeon).", "r²SCAN+SOC single point with band energies (4 atoms, 400 k-points, with a search for the band edges over many further k-points): 13 s on 16 vCPUs (Intel Xeon).", "HSE06+SOC single point with band energies (4 atoms, 192 k-points, bands at 3 k-points): 3.5 min on 16 vCPUs (Intel Xeon).", "Together these used 71 vCPU-minutes."]}}